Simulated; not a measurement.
{"formula": "Cu3PS4", "space_group": "Pmn2_1", "property": "the gap in a hybrid whose share of exact exchange follows the crystal's screening", "method": {"name": "a dielectric-dependent hybrid, starting from the crystal as relaxed in r²SCAN", "program": "dft", "run_in": "DD-r²SCANH with spin–orbit coupling", "in_general": "DD-r²SCANH is r²SCAN with a share 1/ε∞ of exact exchange at every range. Elements beyond Ni bring spin–orbit coupling, except beside some lanthanides. Zero-point motion, narrowing wide gaps by up to 1 eV, is omitted. Allowing for both, over 39 solids (Riemelmoser et al., 2026, Nat. Commun. 17, 8323) its mean error was 0.1 eV for gaps under 4.5 eV and 0.4 above. HSE06 rivals it only below 2 eV. The DFT code gives the permittivity and the levels, and our own scripts find the band edges among them.", "caveats": ["This hybrid has no fitted number, but its authors chose r²SCAN as its base by agreement with measured band gaps, and this crystal may have been among those compared."]}, "notes": ["The DFT code calculated the crystal as relaxed in r²SCAN, with no atom moved, in the dielectric-dependent hybrid DD-r²SCANH, which here is r²SCAN with 11.6% exact exchange at every range."], "structure": {"cell": {"a": 7.22, "b": 6.291, "c": 6.038}, "sites": [["Cu", "2a", 0, 0.1514, 0], ["Cu", "4b", 0.2471, 0.3248, 0.4924], ["P", "2a", 0, 0.8256, 0.5027], ["S", "2a", 0, 0.1355, 0.6231], ["S", "2a", 0, 0.8213, 0.158], ["S", "4b", 0.2372, 0.668, 0.6183]], "relaxed_in": "r²SCAN", "starting_structure": "a measured one from the Crystallography Open Database"}, "values": {"band_gap_by_DD-r²SCANH_in_eV": 2.17, "excess_of_the_least_direct_gap_over_the_band_gap_by_DD-r²SCANH_in_eV": 0.09, "electronic_permittivity_by_r²SCAN": 8.65}, "notes_on_the_results": {"notes": ["That share is the inverse of the electronic permittivity, which by perturbation theory in r²SCAN is 8.65, the mean of the principal values 8.47, 8.51 and 8.96.", "Band gap in DD-r²SCANH, with spin–orbit coupling: 2.17 eV, indirect, from Γ to a point near k = (0, 0, 0.4). The least direct gap is 2.26 eV, at Γ. Without the coupling the band gap is 2.18 eV. The change that the coupling makes was found on a coarser k-mesh. Here k is in the reciprocal axes of the conventional cell."]}, "run_times": {"this_calculation": ["r²SCAN DFPT permittivity and Born charges with their ground state (16 atoms, 96 k-points, further k-points of its own for the field's response): 66 s on 16 vCPUs (AMD EPYC).", "r²SCAN-based global hybrid single point with band energies, 2 runs (16 atoms, bands at 6 k-points): 51 s (3×3×3 k-mesh) and 2.8 min (54 k-points) on 16 vCPUs (AMD EPYC).", "r²SCAN+SOC single point with band energies (16 atoms, 24 k-points, with a search for the band edges over many further k-points): 19 s on 16 vCPUs (AMD EPYC).", "r²SCAN-based global hybrid+SOC single point with band energies (16 atoms, 3×3×3 k-mesh, bands at 2 k-points): 4.9 min on 32 vCPUs (Intel Xeon).", "Together these used 4.0 vCPU-hours."]}}